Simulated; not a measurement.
{"formula": "Ca3Pd4Al4", "space_group": "I-43m", "property": "plasma frequency and Fermi velocity", "method": {"name": "r²SCAN", "program": "The DFT code and BoltzTraP2 26.3.1", "known_error": "In our tests on 28 metals, its plasma frequencies missed the measured ones by 13% in the median and were mostly too high, most of all in the magnets Fe and FeSn, at 1.7 and 2.6 times the measured."}, "notes": ["BoltzTraP2 interpolated the bands from 560 irreducible k-points. The sums over the Fermi surface are at 300 K, without spin–orbit coupling. The plasma frequency is Drude's, unscreened. All electrons are taken to have one mean free path λ, which isn't calculated. Correlations that make electrons heavier are left out."], "structure": {"cell": {"a": 7.717}, "sites": [["Ca", "6b", 0, 0.5, 0.5], ["Pd", "8c", 0.1899, 0.1899, 0.1899], ["Al", "8c", 0.3721, 0.3721, 0.3721]], "relaxed_in": "r²SCAN", "starting_structure": "a calculated one from the Alexandria database"}, "values": {"plasma_frequency_eV": 3.67, "rms_fermi_velocity_1e5_m_per_s": 4.83, "resistivity_times_mean_free_path_1e-16_ohm_m2": 18.5}, "ground_state": {"method": "r²SCAN", "program": "dft", "energy_above_hull_meV_per_atom": 73, "magnetic_order": "none"}, "notes_on_the_results": {"notes": ["On their own k-mesh, these sums have 0.46 states per eV and atom at the Fermi level.", "The remaining notes are on the crystal's structure and ground state.", "Another structure of this formula, one from Alexandria in space group Immm, lies 27 meV per atom below the crystal."]}, "run_times": {"this_property": ["r²SCAN single point with band energies, 2 runs (11 atoms, 6×6×6 k-mesh): 9 s (bands at 20 k-points) and 13 s (bands at 47 k-points) on 4 vCPUs (AMD EPYC).", "r²SCAN single point with band energies, 7 runs (11 atoms, 6×6×6 k-mesh): from 10 s (bands at 104 k-points) to 95 s (bands at 560 k-points) on 16 vCPUs, summing to 3.8 min.", "BoltzTraP2, band interpolation and Boltzmann transport, 5 runs (11 atoms): from 4 s (4 bands, 20 irreducible k-points) to 10 s (5 bands, 560 irreducible k-points) on 4 vCPUs (AMD EPYC), summing to 27 s.", "Together these used 65 vCPU-minutes."]}}